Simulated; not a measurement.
{"film": "amorphous InGaZnO₄ of low density (5.24 g/cm³)", "defect": "an added O₂ molecule", "series": "O₂ molecules in amorphous InGaZnO₄ of low density (5.24 g/cm³), from site to site", "method": "Plane-wave PAW DFT in our DFT code, at the one k-point (¼, ¼, ¼) and at the film's own fixed lattice. r²SCAN found the structures, with the middle of a smooth cutoff at 330 eV in the searches and then at 540 eV. HSE06, DD-PBE0 and HISS are single points at those structures, at 510 eV. DD-PBE0 has 1/ε∞ = 0.307 of exact exchange, by the film's calculated ε∞, and HISS is a double range-separated hybrid. An even number of electrons was relaxed without spin, and then tested for a lower magnetic state in r²SCAN, but not in the hybrids. \"HSE06, relaxed\" is no single point, but has each structure converged again in HSE06. At each charge DFT relaxed starting structures about the site. Where a first round of those gave a form of the wanted sort, with an even number of electrons, a learned potential proposed more. The lowest form of that sort was taken, which needn't be the lowest in the cell. Where hops were searched, it then settled, step by step, into any lower minimum that it reaches with its charge kept, either over less than 0.2 eV or, if that minimum is no hop away, by a way no higher than its lowest hop. The film wasn't annealed about it. The two added O stay bonded: as a molecule at 0, a superoxide at −1 and a peroxide at −2. Unlike other even forms, the molecule was relaxed with spin, as a triplet, and has to keep at least 1.4 of its spin of 2 on its own atoms. Two separate added O may lie lower, and so may the charge −4, as two oxide ions. The first starts lay within about 3.5 Å of the chosen O, and were followed wherever they relaxed to. No dispersion correction was added, which would lower a molecule's energy in the film. Its turning and rattling are treated as harmonic vibrations, which is crude in a wide void. A formation energy has the Fermi level at the same method's conduction edge, counts O from ½O₂ at rest, and has Kumagai and Oba's correction for a charge's images. A level (q/q′) is the Fermi level at which those charges' lowest forms tie. Unless they say otherwise, levels are counted from the same method's conduction edge in the perfect cell, with its atoms at rest, so a positive one is in the band. The valence edge is that cell's highest filled level, and a level under it means that the holes would rather be in the band. Two charges' forms may lie at different places, and what is calculated from both then includes the energy of that move. The edges are from a 2×2×2 mesh through Γ. Electrons that spread over more than a quarter of the atoms are the band's, and give no value. Atoms' charges and spins, lengths and harmonic wavenumbers are r²SCAN's, the last with all but the defect's own atoms held. A free energy adds the ideal gases, those atoms' modes and an O₂'s spin states, less the chosen O's three modes for each O of the film that those atoms include or replace, and no other change in the film's vibrations or edges. To see whether the glass itself had relaxed, each of r²SCAN's forms was undone and relaxed, which can miss a gain. A form one hop away wasn't, and may include one. It's the end of a hop that was recorded, and others may end lower. In, Ga and Zn count as bonded to O, F or N within 2.65, 2.35 and 2.5 Å, and to Cl within 0.35 more. Two anions are bonded within 2.1 Å, or 2.3 with Cl. A metal's count of O leaves out an added O₂. Its bond to O is broken or made if it passes that length by 0.15 Å on both sides. Coordinates are in Å from the middle of the defect's anions, or from the O that has most of a lone hole, as are a form's distances to the chosen site and to other forms. The film's change leaves out any atom that is added or taken out, with its bonds.", "film's_making": "The film is modelled by 8 cubic, periodic and stoichiometric cells of 168 atoms, with no surface and no hydrogen of their own. A learned potential cooled each from a melt, at 10 K/ps from 1,900 to 700 K, in a swollen box that it then released, which left it less dense, with wider voids. r²SCAN relaxed the cells to zero pressure, though a cube keeps a shear stress of about 1 GPa, and aged them: it put a vacancy (neutral, and +2) or a proton at each O, or a hydride beside each metal atom, relaxed, undid that and relaxed again, and kept any form that was over 0.04 eV lower with no O–O or metal–metal bond. A wider search can still find lower ones. A sputtered or ALD film isn't made so, and its structure may differ.", "known_errors": "At 30 sites of ten such defects in three compositions, r²SCAN's search was repeated with up to twice the starts and other random shakes. Of their 55 forms, 51 kept their energy within 0.05 eV. The other four differed by 0.3 to 0.5 eV (20 to 35% of r²SCAN's mean gap), two each way, so a search can miss a lower form. In cells four times as large, relaxed again in r²SCAN at the lower cutoff and with no new search, 55 formation energies moved by 0.13 eV, and 39 levels by 0.12 (root mean squares; both about 9% of that gap). Those of charged added O, of two holes and of two trapped electrons moved by up to 0.5. At the same structures, 16 r²SCAN levels differed in VASP by 0.04 eV, and 47 formation energies by 0.08 (root mean squares; 3 and 6% of that gap). From each method's conduction edge, 27 two-electron levels of added O, and of N, F or Cl in an O's place, lay on average 0.60 eV higher in r²SCAN than in the RPA with G₀W₀'s edge, and 0.42 higher in HSE06 (20 and 14% of G₀W₀'s gap). DD-PBE0's and HISS's differed from the RPA's by 2 and 4% of it (root mean squares).", "lab_check": "No energy or level of this defect in an amorphous film was compared with a measurement, so those and their trends with composition are unchecked. We found no sound measured energy of a peroxide of In, Ga or Zn. In crystals, the enthalpies of making Li₂O₂, SrO₂ and BaO₂ from their metals' oxides and O₂ were compared with measured ones, at 298 K and with r²SCAN's harmonic modes. HSE06's were too high by 0.29 eV for each added O (a root mean square; 49% of their size), which misses our bar of 0.2 eV, DD-PBE0's by 49%, HISS's by 41% and r²SCAN's by 27%. HSE06's changes between metals were off by 17% of the measured changes, within our bar of 50%. HSE06's gap of amorphous InGaZnO₄ is 21% under measured ones, and DD-PBE0's and HISS's are 8 to 9% over.", "cell": {"atoms": "In24 Ga24 Zn24 O96", "side_Å": 13.5, "film's_density_g/cm³": 5.24}, "site": "cell 4, site 130, an O that was chosen beside its cell's widest void", "cell's_gap_eV": {"r²SCAN": 1.56, "HSE06": 2.66, "DD-PBE0": 3.91, "HISS": 3.53, "HSE06, relaxed": 2.73}, "calculated_static_permittivity_in_the_correction": 10.0, "charges": [{"charge": "0", "starting_structures": "28, of which 1 shared their charge with a band, or had another spin on the molecule", "it_is": "a triplet O₂ molecule", "bonds": ["O–O at 1.208 Å"], "its_anions": [{"atom": "O", "its_metals_(and_how_many_O_each_has)": "none", "Bader_charge_e": 0.0, "spin": 0.98}, {"atom": "O", "its_metals_(and_how_many_O_each_has)": "none", "Bader_charge_e": -0.04, "spin": 0.94}], "from_the_chosen_site_Å": 3.27, "film's_change": {"furthest_move": "Zn by 0.03 Å"}, "atoms_within_3.5_Å_xyz": "O 0.56 0.06 -0.22; O -0.56 -0.06 0.22; Zn -1.45 -2.39 0.81; O 0.28 2.30 2.31; Zn 0.94 -0.19 -3.15; Zn 1.70 1.15 2.63; O 1.52 -0.72 2.98; O -0.75 -0.91 -3.24", "its_own_atoms'_wavenumbers_cm⁻¹": [1584, 106, 88, 82, 58, 45], "formation_energy_eV": {"r²SCAN": -0.2, "HSE06": 0.05, "DD-PBE0": 0.05, "HISS": 0.03, "HSE06, relaxed": 0.05}, "to_add_for_a_free_energy_eV": {"against": "0.2 bar of O₂", "100 °C": 0.51, "250 °C": 0.7}}, {"charge": "−1", "starting_structures": "14, of which 2 shared their charge with a band, or had another spin on the molecule", "it_is": "a superoxide ion", "bonds": ["O–O at 1.330 Å"], "its_anions": [{"atom": "O", "its_metals_(and_how_many_O_each_has)": "Zn at 2.04 Å (3 O)", "Bader_charge_e": -0.39, "spin": 0.46}, {"atom": "O", "its_metals_(and_how_many_O_each_has)": "Zn at 2.07 Å (3 O)", "Bader_charge_e": -0.36, "spin": 0.49}], "from_the_chosen_site_Å": 3.11, "film's_change": {"furthest_move": "O by 1.03 Å", "move_over_0.5_Å": "1 O, 1 Ga and 1 Zn", "bonds_broken": "1 Ga–O and 1 Zn–O", "bonds_made": "1 Ga–O and 1 Zn–O"}, "atoms_within_3.5_Å_xyz": "O -0.44 0.46 -0.18; O 0.44 -0.46 0.18; Zn -0.58 -2.25 0.44; Zn -0.17 2.37 0.50; O 0.71 2.11 2.19; O -2.30 -2.09 -0.48; Ga -2.98 -0.48 -0.94; O -0.53 -2.17 2.41; O -2.37 0.53 -2.33; O -3.30 0.60 0.51; Zn 2.22 1.00 2.46", "its_own_atoms'_wavenumbers_cm⁻¹": [1177, 385, 299, 167, 143, 118], "highest_filled_Kohn–Sham_level,_where_it's_over_the_valence_edge_and_lies_at_the_defect,_from_the_conduction_edge_eV": {"r²SCAN": -0.6, "HSE06": -1.87, "DD-PBE0": -3.17, "HISS": -2.88, "HSE06, relaxed": -1.74}, "formation_energy_eV": {"r²SCAN": -0.6, "HSE06": -0.54, "DD-PBE0": -1.0, "HISS": -0.86, "HSE06, relaxed": -0.58}, "of_which_the_images'_correction_in_r²SCAN_eV": 0.11, "to_add_for_a_free_energy_eV": {"against": "0.2 bar of O₂", "100 °C": 0.67}}, {"charge": "−2", "starting_structures": "40", "it_is": "a peroxide ion", "bonds": ["O–O at 1.501 Å"], "its_anions": [{"atom": "O", "its_metals_(and_how_many_O_each_has)": "Ga at 1.93 Å (3 O), Zn at 2.06 Å (3 O)", "Bader_charge_e": -0.75}, {"atom": "O", "its_metals_(and_how_many_O_each_has)": "Zn at 2.07 Å (3 O), Zn at 2.09 Å (3 O)", "Bader_charge_e": -0.65}], "from_the_chosen_site_Å": 3.52, "film's_change": {"furthest_move": "O by 1.07 Å", "move_over_0.5_Å": "4 O, 2 Ga, 3 Zn and 1 In", "bonds_broken": "2 Ga–O and 1 Zn–O", "bonds_made": "1 In–O, 1 Ga–O and 1 Zn–O"}, "its_own_atoms'_wavenumbers_cm⁻¹": [834, 512, 384, 274, 255, 195], "highest_filled_Kohn–Sham_level,_where_it's_over_the_valence_edge_and_lies_at_the_defect,_from_the_conduction_edge_eV": {"r²SCAN": -0.89, "HSE06, relaxed": -2.01}, "formation_energy_eV": {"r²SCAN": -0.78, "HSE06": -0.77, "DD-PBE0": -1.67, "HISS": -1.32, "HSE06, relaxed": -0.85}, "of_which_the_images'_correction_in_r²SCAN_eV": 0.46, "to_add_for_a_free_energy_eV": {"against": "0.2 bar of O₂"}}], "between_the_charges'_forms_in_r²SCAN_Å": {"0 and −1": 0.7, "0 and −2": 0.6, "−1 and −2": 0.5}, "levels_from_the_conduction_edge_eV": {"(0/−2)": {"r²SCAN": -0.29, "HSE06": -0.41, "DD-PBE0": -0.86, "HISS": -0.67, "HSE06, relaxed": -0.45}, "(0/−1)": {"r²SCAN": -0.39, "HSE06": -0.6, "DD-PBE0": -1.05, "HISS": -0.89, "HSE06, relaxed": -0.63}, "(−1/−2)": {"r²SCAN": -0.19, "HSE06": -0.23, "DD-PBE0": -0.67, "HISS": -0.46, "HSE06, relaxed": -0.27}}, "correlation_energy_U,_the_second_electron's_level_less_the_first's_eV": {"r²SCAN": 0.21, "HSE06": 0.36, "DD-PBE0": 0.38, "HISS": 0.43, "HSE06, relaxed": 0.36}, "stablest_of_these_charges_at_the_conduction_edge,_before_any_hop": {"r²SCAN": "−2", "HSE06": "−2", "DD-PBE0": "−2", "HISS": "−2", "HSE06, relaxed": "−2"}, "those_methods_agree_on_it": true, "notes": ["At charge −1, the film doesn't go back once the defect is undone, but in r²SCAN stays 0.23 eV over where it began.", "At charge −2, the film doesn't go back once the defect is undone, but in r²SCAN stays 0.23 eV over where it began."], "note_on_the_runs": "A run of rough relaxations has up to four, with the time of all and the steps of the longest.", "run_times": ["rough r²SCAN relaxations of a search, in our DFT code, 7 runs (170 atoms): 773 to 3,800 s each on 8 vCPUs (Intel Xeon).", "rough r²SCAN relaxations of a search, in our DFT code, 29 runs (168 to 170 atoms): 150 to 4,016 s each on 4 vCPUs (AMD EPYC, Intel Xeon).", "relaxations with a learned potential, and not DFT, 2 runs (170 atoms): 6 to 8 s each on one shared H100.", "r²SCAN relaxation and single point, in our DFT code (170 atoms): 915 s on 16 vCPUs (Intel Xeon).", "single points in HSE06, DD-PBE0, HISS, with the search for lower states, in our DFT code, 4 runs (168 to 170 atoms): 43 to 149 s each on one H100.", "HSE06 relaxation and single point, in our DFT code, 4 runs (168 to 170 atoms): 23 to 122 s each on one H100.", "r²SCAN force constants by finite differences, in our DFT code, 4 runs (168 to 170 atoms): 818 to 5,051 s each on 8 vCPUs (Intel Xeon).", "r²SCAN relaxation and single point, in our DFT code, 4 runs (168 to 170 atoms): 183 to 690 s each on 8 vCPUs (AMD EPYC, Intel Xeon).", "the molecule O₂ in each method, in our DFT code (2 atoms): 46 s on one H200.", "rough r²SCAN relaxations of a search, in our DFT code (168 atoms): 11 s on one H200.", "r²SCAN relaxation and single point, in our DFT code (168 atoms): 18 s on one H200.", "single points in r²SCAN, HSE06, DD-PBE0, HISS, with the search for lower states, in our DFT code (168 atoms): 125 s on one H200.", "single points in HSE06, with the search for lower states, in our DFT code (168 atoms): 43 s on one H100."]}